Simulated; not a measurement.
{"formula": "Nd(HCO2)3", "space_group": "R3m", "property": "lattice thermal conductivity", "of": {"temperature_K": 300}, "method": {"name": "the phonons' Boltzmann equation with three-phonon, four-phonon and isotope scattering, and wave-like tunnelling between branches, on forces from r²SCAN", "program": "Our DFT code, phono3py 4.13 and FourPhonon 1.3, with our own scripts for the force constants", "known_error": "In our tests near 300 K, some in PBEsol, crystals that were too anharmonic for this method or had imaginary modes came out at 0.3 to 4 times the measured value."}, "notes": ["An element's sites are numbered in the order in which the structure lists them.", "Wavevectors q are in the reciprocal axes of the conventional cell. After ≡ comes the shortest equivalent one.", "Our tests of these vibrations against measurement had no crystal with a partly filled 4f shell in the core.", "The remaining notes are on the crystal's structure and ground state.", "Nd is calculated as trivalent, with its 4f electrons held in the core, so their moment and levels are left out. Its PAW file is pslibrary's, regenerated with an added f projector that was set by agreement with VASP.", "The gap in r²SCAN is usually too narrow, but the 4f levels that are left out, above all Pr's and Tb's, can really lie inside a wide gap, and make the real one narrower still."], "caution": "Some of these results are doubtful; see the notes after them.", "values": {"conductivity_W_per_m_K": null}, "structure": {"cell": {"a": 10.588, "c": 4.082}, "sites": [["Nd", "3a", 0, 0, 0], ["H", "9b", 0.1613, 0.8387, 0.4634], ["C", "9b", 0.1802, 0.8198, 0.2082], ["O", "9b", 0.1339, 0.8661, 0.983], ["O", "9b", 0.2485, 0.7515, 0.1628]], "relaxed_in": "r²SCAN", "starting_structure": "a measured one from the Crystallography Open Database"}, "ground_state": {"method": "r²SCAN", "program": "our DFT code", "energy_above_hull_meV_per_atom": 122, "magnetic_order_without_4f_moments": "none"}, "notes_on_the_results": {"notes": ["The conductivity isn't settled, since the calculation gives its phonons a mean width of 43.0% of their frequencies, counting none as over 100%, which is too wide for the method, whose limit is 8%. That width may be the method's error, since the crystal has stiff bonds, with phonons up to 3039 cm⁻¹, and where such bonds swing, as in a molecular ion, this method can overstate four-phonon scattering. Without four-phonon scattering, whose calculated rates are unsure once they are so high, the mean width would be 1.9%. The fitted force constants give no imaginary phonon.", "The solution itself came to 1.59 W/(m K), as a mean over directions. That and the figures below may be far off, and count as no values. In our tests, crystals that were too anharmonic mostly came out at 0.4 to 0.9 times their measured conductivities, but CuI at 4 times. The force constants were fitted to the forces in 108 randomly displaced supercells, with Born charges found by perturbation theory in our DFT code with r²SCAN.", "By direction, the solution came to 1.31 W/(m K) in the plane of a and b, and 2.16 along c.", "The heat capacity is 2.21 MJ/(m³ K). In displacements as large as classical thermal motion's, the cubic forces are 14% of the harmonic ones. The strongest bonds set that figure, which says little of a loosely held atom. Over all the modes, most of which carry little heat, the phonons' widths are on average 43.0% of their frequencies, and would be 1.9% without four-phonon scattering. Four-phonon collisions make 49% of the scattering of those that carry the heat.", "Half of the heat is carried by phonons below 45 cm⁻¹, and nine tenths below 100, in a spectrum that reaches 3039 and whose widest gap runs from 1692 to 3037. Half is carried by free paths of over 14 nm, in modes that hold 0.46% of the heat capacity. Half is carried by phonons that are faster than 3.1 km/s, and half by those that live longer than 3.9 ps. These medians follow whichever modes still carry the heat, so more scattering can raise them.", "By frequency, 33% of the heat is carried below 40 cm⁻¹, and from there, in steps of 20 cm⁻¹, the shares are 32, 19, 7, 3 and 3%, with 5% above 140. By branch, counted from the lowest at each wavevector, the first 6 carry 31, 37, 24, 4, 0 and 0%, and the other 33 together 4%.", "These are the 8 modes with the largest shares of the heat on this mesh of 825 wavevectors, each with its number of equivalent wavevectors, its frequency, speed and lifetime, and their joint share: branch 2 at q = (1/5, 0, 0), ×6, 22 cm⁻¹, 3.1 km/s, 20 ps, 8.2%; branch 1 at q = (1/5, 0, 0), ×6, 21 cm⁻¹, 3.2 km/s, 16 ps, 6.5%; branch 3 at q = (1/5, 0, 0), ×6, 44 cm⁻¹, 5.7 km/s, 3.9 ps, 5.4%; branch 3 at q = (0, 1/5, 1/11), ×6, 62 cm⁻¹, 5.5 km/s, 3.5 ps, 4.0%; branch 3 at q = (0, 0, 1/11), ×2, 45 cm⁻¹, 5.8 km/s, 6.8 ps, 3.8%; branch 2 at q = (0, 1/5, 1/11), ×6, 35 cm⁻¹, 3.3 km/s, 8.5 ps, 3.5%; branch 2 at q = (1/5, 0, 1/11), ×6, 36 cm⁻¹, 3.4 km/s, 7.3 ps, 3.1%; branch 1 at q = (1/5, 0, 1/11), ×6, 34 cm⁻¹, 3.3 km/s, 7.3 ps, 3.1%. The modes nearest Γ also stand for the longer waves that the mesh misses, so their shares, and those of the lowest frequencies, depend on the mesh. The four-phonon rates are sampled at random, so the lifetime and share of a mode that is scattered mostly that way can be far off.", "It would be 108% higher without four-phonon scattering, the same with one isotope of each element, and the same by relaxation times. The rise without four-phonon scattering is more than those collisions' share suggests, partly since it rests on modes with little other scattering, which are sampled coarsely. Tunnelling between modes gives 41% of it, or 0.66 W/(m K), which is left out of the shares of the heat above. Our own correction for the longest sound waves, which phono3py's mesh samples poorly, gives 12% of the conductivity. In grains of 100 nm, whose walls scatter every phonon, it is 1.42 W/(m K), or 89% as much. That includes 0.66 W/(m K) of tunnelling, which was calculated again with the walls' scattering added to the modes' widths. Of the heat in those grains, tunnelling aside, half is carried below 53 cm⁻¹ and nine tenths below 107, and the lowest three branches carry 90%. With tunnelling, the conductivity within such a grain is 1.14 W/(m K) along a, 1.14 along b and 1.97 along c. Tunnelling isn't calculated again for the mean values without four-phonon scattering and with one isotope of each element, but is held at 0.66 W/(m K).", "By the fitted force constants, the lowest optical mode at Γ is 129 cm⁻¹, moving the atoms mostly perpendicular to c, with 89% of its kinetic energy on O (73% on O1 and 16% on O2); and the lowest mode of the waves that double the cell, at q = (0, 1/2, 1) ≡ (1/2, 1/2, 0), is 62 cm⁻¹, with 70% of its kinetic energy on Nd and 24% on O (13% on O2 and 11% on O1). A mode can be low because its atoms are heavy, so these shares needn't show which atom is held most loosely.", "At 300 K its phonons are strongly damped. Heat then also shifts their frequencies, which is left out, and can change the value by a third or more. The widths and the four-phonon share may be too high, and the conductivity too low, since the crystal has stiff bonds, with phonons up to 3039 cm⁻¹, and where such bonds swing, as in a molecular ion, this method can overstate four-phonon scattering. The 4f levels of Nd, which scatter phonons and hold heat in a real crystal, are left out. Hydrogen's zero-point motion is large, and its effect on the force constants is left out. In our test, r²SCAN gave LiH 1.5 times its measured conductivity, and NaH 3 times a pressed pellet's.", "A separate calculation of its harmonic spectrum, by frozen waves, found no imaginary mode at its own wavevectors."]}, "run_times": {"this_property": ["Drawing of randomly displaced supercells: 3 s on 4 vCPUs (AMD EPYC).", "Our DFT code, r²SCAN single point, 78 runs: from 9 s (39 atoms, 2×2×2 k-mesh) to 24 s (65 atoms, 6 k-points) on 4 vCPUs (AMD EPYC), summing to 19 min.", "Our DFT code, r²SCAN single point, 34 runs (65 atoms): from 8 s to 12 s (both of those: 2×2×2 k-mesh) on 16 vCPUs (AMD EPYC), summing to 5.4 min.", "Our DFT code, r²SCAN DFPT permittivity and Born charges with their ground state (13 atoms, 112 k-points): 29 s on 16 vCPUs (AMD EPYC).", "phono3py and FourPhonon, phonon Boltzmann transport with three-phonon scattering and randomly sampled four-phonon processes, after a fit of force constants to given forces (13 atoms, 825 three-phonon q-points): 3.2 min on 16 vCPUs (AMD EPYC).", "Together these used 3.7 vCPU-hours."]}}